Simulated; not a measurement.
{"formula": "RbF·H2O", "space_group": "Pnma", "property": "electronic permittivity and Born charges", "method": {"name": "HSE06 perturbation theory, with the ions held, on the structure from r²SCAN", "program": "dft", "known_error": "In our tests of HSE06 on 19 crystals without moments, the electronic permittivity was typically 2% from the measured one, and at worst 35% too low, but no tested crystal was molecular or hydrogen-bonded."}, "notes": ["The indices and the reflectance, at normal incidence, hold well below the gap and above the vibrations, and the polarisability is by Clausius and Mossotti's relation. A single permittivity is a mean over directions, and the single index and the reflectance follow from the mean electronic permittivity. The principal indices are listed lowest first, and the birefringence is their spread.", "Tensors have x along a and y in the plane of a and b, and a Born tensor is that of the atom at its site's listed position, with a row for each direction of the field.", "The structure's stability wasn't tested in HSE06.", "The remaining notes are on the crystal's structure and ground state.", "The gap in r²SCAN is typically 20 to 30% too narrow, by our tests."], "values": {"electronic_permittivity": 1.97, "refractive_index": 1.4, "principal_refractive_indices": [1.392, 1.398, 1.421], "birefringence": 0.029, "reflectance_below_the_gap": 0.028, "electronic_polarisability_Å3_per_formula_unit": 4.03, "electronic_permittivity_tensor": [[1.94, 0, 0], [0, 2.02, 0], [0, 0, 1.95]], "born_charges_e": [{"site": "Rb", "mean": 1.2, "tensor": [[1.23, 0, 0.03], [0, 1.13, 0], [0.03, 0, 1.23]]}, {"site": "O", "mean": -1.12, "tensor": [[-0.97, 0, 0.03], [0, -1.41, 0], [0.02, 0, -0.96]]}, {"site": "H", "mean": 0.57, "tensor": [[0.37, -0.2, 0.05], [-0.24, 0.92, -0.34], [0.05, -0.31, 0.43]]}, {"site": "F", "mean": -1.23, "tensor": [[-1.0, 0, 0.07], [0, -1.56, 0], [0.09, 0, -1.14]]}]}, "structure": {"cell": {"a": 7.994, "b": 4.172, "c": 8.284}, "sites": [["Rb", "4c", 0.2406, 0.25, 0.0472], ["O", "4c", 0.4942, 0.25, 0.7977], ["H", "8d", 0.0325, 0.0621, 0.7647], ["F", "4c", 0.398, 0.25, 0.3595]], "relaxed_in": "r²SCAN", "starting_structure": "a calculated one from the Materials Project"}, "ground_state": {"method": "r²SCAN", "program": "dft", "energy_above_hull_meV_per_atom": 0, "magnetic_order": "none"}, "run_times": {"this_property": ["HSE06 single point (20 atoms, 8 k-points): 10 s on 16 vCPUs (AMD EPYC).", "HSE06 DFPT permittivity and Born charges with their ground state (20 atoms, 8 k-points, further k-points of its own for the field's response): 38 s on 16 vCPUs (AMD EPYC).", "Together these used 13 vCPU-minutes."]}}